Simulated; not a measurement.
{"property": "adsorption energy beyond DFT", "adsorbate": "CF2", "adsorbate_name": "difluorocarbene", "adsorbate_formula": "CF2", "surface": "bare monoclinic ZrO₂(-111)", "series": ["Adsorption of CFx on bare monoclinic ZrO₂(-111), changing the number of F", "Adsorption of CF2 on bare oxides, changing the oxide", "Adsorption of CF2 on monoclinic ZrO₂(-111), changing how the surface is ended"], "definition": "The energy of the slab with one adsorbate, less those of the relaxed clean slab and the free adsorbate, so that a negative one means binding. It has no zero-point, thermal or spin–orbit term.", "slab": "The slab was cut from the bulk crystal, with 3 trilayers, of which the lowest is held. Its back is bare and relaxed. Its cell has 72 O and 36 Zr, and one adsorbate on one side, which is 0.75 per nm².", "structures": "A value beyond DFT is from single points on r²SCAN+rVV10's lattice and structures, and not at its own minimum. The structure with the adsorbate is the lowest found in which it stays whole, from poses that learned potentials proposed. Its C is bonded to 1 O and 1 Zr of the surface; 1 of its F is bonded to 1 Zr of the surface. Within the slab 1 Zr–O bond opened.", "methods": {"RPA": "Exact exchange and the RPA's correlation on PBEsol's orbitals, with PAW, cutoffs of 570 eV for the orbitals and 200 eV for the response, and the DFT code's own corrections for that cutoff and for the mesh. It takes the whole slab, without spin, in a cell 22 Å high, with the Γ point, and the free adsorbate in a box. rSE adds renormalised single excitations.", "the functionals": "Plane-wave PAW DFT, with a dipole correction and Gaussian smearing of 0.01 eV, extrapolated to none. r²SCAN+rVV10 relaxed the slabs at a cutoff of 570 eV with the Γ point. rev-vdW-DF2, RPBE-D3, HSE06-D3 and ωB97M-V are self-consistent single points on those structures, at 510 eV (570 for ωB97M-V). D3 is the dftd3 library's, with zero damping for RPBE and Becke–Johnson damping for HSE06. The free adsorbate is in a box, at Γ. The DFT code's cutoffs are the middle of a smooth edge, and its single points have its search for lower electronic states. The slab's runs have no spin, and that with the adsorbate was tested for a magnetic state."}, "known_errors": {"beyond DFT": "This sort of face and adsorbate is unchecked against measurements. Against 13 measured energies of small molecules on bare TiO₂, RPA+rSE erred by 0.23 eV (29%) on average, nearly all by binding too strongly, which missed our marks; RPA erred by 0.06 eV (8%) on average, which met our marks; r²SCAN+rVV10 erred by 0.14 eV (18%) in the same cases. rSE can overshoot in bonds to a metal with an empty d shell. In 76 adsorptions on covalent faces, mostly weak ones (with a median of 0.4 eV), correcting a cluster to CCSD(T) moved RPA+rSE by 0.03 eV (6%) on average, and the RPA alone lay 0.09 eV (17%) from the result. In tests of convergence alone, a finer mesh or a higher response cutoff moved the RPA by 0.01 eV (1%) on average.", "the functionals": "Against 25 measured energies of small molecules on bare MgO, TiO₂ and ZnO, r²SCAN+rVV10 passed our check. It missed them by 0.12 eV on average (20% of their mean), always binding too strongly, and changes between like cases by 0.08 eV (23%). The other methods' errors in the energies were 9% in rev-vdW-DF2, 17% in RPBE-D3, 24% in HSE06-D3 and 19% in ωB97M-V. None of those adsorbates had F, so this case counts as unchecked. In 76 adsorptions of molecules on silicon and, less often, its oxide and nitride, mostly weak ones, the mean differences from our values corrected to CCSD(T) were 8% (0.05 eV) for r²SCAN+rVV10, 10% for rev-vdW-DF2, 12% for ωB97M-V, 15% for RPBE-D3 and 17% for HSE06-D3. In 70 random cases, two searches that were at least as thorough as this one differed by over 0.05 eV in five (by up to 1.2 eV, or about 50%), and in a sixth only one of them found a minimum with the molecule whole. So a lower structure is missed in a few per cent or more. In 25 cases, 1.3 to 2 times the area moved the energy by 0.02 eV on average (1%), and 0.19 at most. In 27 cases on nine crystalline faces, a slab half as thick again moved it by 0.01 eV on average (1%) and 0.08 at most, but on rutile TiO₂(110) the thickness moved it by up to 0.3 eV (12%)."}, "notes": ["In r²SCAN+rVV10 the search also met a lower product of a reaction, so the whole adsorbate is at best metastable."], "doubts": ["Some of these results are doubtful; see the notes after them."], "adsorption_energy_eV": {"RPA+rSE": -1.69, "RPA": -1.73, "r²SCAN+rVV10": -2.13, "rev-vdW-DF2": -1.87, "RPBE-D3": -1.51, "HSE06-D3": -2.14, "ωB97M-V": -1.94}, "agreement": "All the methods agree on the sign.", "parts_of_RPA+rSE_eV": {"without_correlation": -1.23, "RPA_correlation": -0.5, "single_excitations": 0.04}, "structure": {"about": "In Å, from the slab's nearest atom, with z along the outward normal.", "cell_ang": [[11.97, 0.0, 0.0], [-4.981, 11.115, 0.0], [0.0, 0.0, 26.0]], "adsorbate": ["C -0.03 -1.17 0.69", "F -1.57 -1.25 0.84", "F 0.37 -0.98 1.95"], "nearest_atoms_of_the_slab": ["O 0.00 0.00 0.00", "Zr -1.91 -0.10 -1.15", "Zr 0.72 -2.83 -0.91", "O -1.25 -2.08 -1.68", "O -3.82 -0.66 -0.81", "O -3.55 -3.24 0.18", "O 2.69 -2.07 -0.90", "O -0.54 -4.31 -0.25", "Zr 1.35 1.52 -0.73", "O 2.81 0.53 0.17", "Zr -2.42 -4.03 -1.22", "O -3.00 1.67 -0.96", "O -0.61 1.44 -1.94"]}, "notes_on_the_results": {"doubts": ["It counts as whole, but has 1 C–F bond stretched by over 18%, and so has gone part of the way to a reaction."]}, "run_times": ["the RPA on PBEsol's orbitals, in the DFT code, 2 runs (3 to 111 atoms): 18 to 59 s each on one H200.", "the RPA on PBEsol's orbitals, in the DFT code (108 atoms): 62 s on one H100."]}